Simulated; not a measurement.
{"formula": "HfTi2Te4", "space_group": "C2/m", "property": "orbital make-up of the electronic states", "method": {"name": "r²SCAN+rVV10, with Löwdin's projections of the states", "program": "our DFT code", "known_error": "In our tests on 61 crystals, our DFT code and VASP agreed within 0.05 eV on a centre and 1 point on a share nine times in ten, but another choice of orbitals often changes a share by 10 to 60% of itself, and typically moves a centre by 0.1 eV, or by 0.3 for an early metal's d and 0.7 for a metal's p."}, "notes": ["Our DFT code projects the states on free atoms' orbitals, made orthogonal by Löwdin's method, and our own script averages over energy, so counts and shares are approximate.", "A shell's centre is the mean energy of the middle 80% of its filled states, over all its element's atoms, and its marks are the means around their 10% and 90% points. Its count includes its share of the bonds, so a formally empty shell has one too.", "Energies are from the Fermi level, and states are counted down to −17 eV. A shell may have gaps between its marks, so its centre is a mean and needn't be a level. Weight in a distant band can pull a mark far out, and the centre too.", "Densities of states are of both spins, and are converged to about 5%, except beside narrow peaks and in dips. Those at the Fermi level are averaged over about 0.1 eV, so beside a steep edge they take in its tail.", "The rest of the states lies in shells that aren't named, such as most elements' outer s, or in no orbital, as between the atoms. Most metals' empty p shells aren't projected on, so their neighbours' counts and shares take in part of that weight.", "These states are calculated without spin–orbit coupling, which would split Hf 5d and Te 5p.", "The remaining notes are on the crystal's structure and ground state.", "r²SCAN+rVV10 can give a metal moments that are too large, or that the real one lacks, and can choose the wrong order."], "caution": "The crystal's structure or ground state is in some doubt; see the notes after the results.", "structure": {"cell": {"a": 14.564, "b": 3.927, "c": 7.14, "beta": 119.22}, "sites": [["Hf", "2a", 0, 0, 0], ["Ti", "4i", 0.2459, 0, 0.1984], ["Te", "4i", 0.1119, 0, 0.7647], ["Te", "4i", 0.363, 0, 0.6891]], "relaxed_in": "r²SCAN+rVV10", "starting_structure": "a calculated one from the Alexandria database"}, "values": {"filled_shells": {"Hf 5d": {"electrons_per_atom": 3.1, "centre_eV": null, "lower_mark_eV": null, "upper_mark_eV": -0.5}, "Ti 3d": {"electrons_per_atom": 2.9, "centre_eV": -2.02, "lower_mark_eV": -5.4, "upper_mark_eV": -0.3}, "Te 5s": {"electrons_per_atom": 1.7, "centre_eV": -12.15, "lower_mark_eV": -13.0, "upper_mark_eV": -9.9}, "Te 5p": {"electrons_per_atom": 4.5, "centre_eV": -3.81, "lower_mark_eV": -5.7, "upper_mark_eV": -2.2}}, "states_at_the_fermi_level_per_eV_per_atom": 0.4, "mean_states_per_eV_per_atom_in_ranges_from_the_fermi_level": {"−1.5 to 0 eV": 0.39, "−0.3 to 0 eV": 0.33, "0 to 0.3 eV": 0.75, "0 to 1.5 eV": 1.05}, "shares_at_the_fermi_level_percent": {"Ti 3d": 65, "Hf 5d": 20, "Te 5p": 9, "Te 5s": 1, "the rest": 5}, "states_at_the_fermi_level_per_eV_per_atom_of_its_element": {"Hf 5d": 0.57, "Ti 3d": 0.91, "Te 5s": 0.006, "Te 5p": 0.061}}, "ground_state": {"method": "r²SCAN+rVV10", "program": "our DFT code", "energy_above_hull_meV_per_atom": 27, "magnetic_order": "ferromagnetic", "kind_of_order_is_decided_in_this_method": false}, "notes_on_the_results": {"notes": ["Part of Hf 5d lies far down, among the s bands, which pull its lower mark down to −8.8 eV, and can pull its centre too, which comes out at −3.27 eV, so neither is given as a value.", "Within 1.5 eV of the Fermi level the density of states, per eV and atom and averaged over about 0.1 eV, is highest (1.27) at the upper end of that range. Within 1.5 eV of the Fermi level it is lowest (0.094) at the lower end of that range.", "The remaining notes are on the crystal's structure and ground state.", "The magnetic order is undecided, since the lowest states are too close to rank with confidence."]}, "run_times": {"this_property": ["Our DFT code, r²SCAN+rVV10 single point with density of states (7 atoms, 600 k-points, 3,564-point k-mesh for the density of states, spin-polarised): 2.8 min on 16 vCPUs (AMD EPYC)."]}}